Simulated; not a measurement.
{"formula": "InWOF2", "space_group": "P4/mmm", "property": "magnetic ground state among collinear orders", "method": {"name": "r²SCAN+U (U = 3 eV on W)", "program": "dft", "known_error": "On oxides and halides with a U in our tests, it told rightly whether a magnet has a net moment or is an antiferromagnet in 158 of 184, missed measured ordered moments by 0.3 μB on average, and gave an order to 10 of 11 that really have none. Its competing phases and elements may have used any of our builds. Put on one zero, their energies agreed within 0.13 meV per atom in nine of ten, but about one magnetic run in fifty ended in another state."}, "notes": ["The moments are spins alone, and a site's is that within a sphere whose radius is about 0.4 of its atom's shortest bond. That holds only a third to three quarters of a 4d or 5d ion's spin.", "The values with spin–orbit coupling rest on a further run, with no atom moved and the spins started along c. All the others leave it out.", "The gap in r²SCAN+U may be too narrow, but a U on Mo or W can also open a gap in a crystal that is really a metal.", "The magnetic orders were compared without spin–orbit coupling, which is strong on W, and can change which is lowest."], "caution": "Some of these results are doubtful; see the notes after them.", "structure": {"cell": {"a": 4.263, "c": 4.13}, "sites": [["In", "1a", 0, 0, 0], ["W", "1d", 0.5, 0.5, 0.5], ["O", "1c", 0.5, 0.5, 0], ["F", "2e", 0, 0.5, 0.5]], "relaxed_in": "r²SCAN+U (U = 3 eV on W)", "starting_structure": "a calculated one from the Alexandria database"}, "values": {"magnetic_order": "antiferromagnetic", "kind_of_order_is_decided_in_this_method": true, "net_moment_μB_per_formula_unit": 0.0, "site_moments_μB": {"W": [1.41, -1.41]}, "with_spin_orbit": {"sizes_of_spin_moments_μB": {"W": 1.38}}, "without_it_on_the_same_k_points": {"sizes_of_spin_moments_μB": {"W": 1.41}}, "list_of_orders": [{"order": "the ground state's order (spins opposed in all of the W–W pairs at 4.18 Å and all at 4.26 Å)", "energy_meV_per_magnetic_atom": -196}, {"order": "spins opposed in all of the W–W pairs at 4.18 Å and half at 4.26 Å", "energy_meV_per_magnetic_atom": -176}, {"order": "spins opposed in all of the W–W pairs at 4.18 Å and none at 4.26 Å", "energy_meV_per_magnetic_atom": -156}, {"order": "spins opposed in none of the W–W pairs at 4.18 Å and all at 4.26 Å", "energy_meV_per_magnetic_atom": -37}, {"order": "parallel spins", "energy_meV_per_magnetic_atom": 0}]}, "ground_state": {"method": "r²SCAN+U", "program": "dft", "energy_above_hull_meV_per_atom": 460}, "notes_on_the_results": {"notes": ["By their coarse meshes of k-points, the list's energies can be several meV off.", "The lowest calculated mixture of competing phases rests on the fitted energy of W, with which that metal's compounds are usually off by 0.1 eV for each of its atoms, and seldom by over 0.3. Alloys and other metal-rich compounds of W are left out in r²SCAN+U, and one of them might lower the mixture.", "Spins are opposed in all of the W–W pairs at 4.13 Å and in all at 4.26 Å. The spins form alternating (111) layers, 2.4 Å apart. The pairs that O or F bridges at over 140° are W–O–W at 4.13 Å (180°), all opposed; and W–F–W at 4.26 Å (180°), all opposed.", "This is the lowest state found from seven collinear starts. The list's distances and energies, per W, are from rougher runs with fewer k-points, on the structure relaxed from parallel spins. With the two compared states relaxed and with the full k-points, this state lies 206 meV per W below parallel spins. The list leaves out further states, from −17.4 up. In the list, the states at −37 and 0 are metals."]}}